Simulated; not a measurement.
{"formula": "ScMg5Ag4", "space_group": "P4/mmm", "property": "magnetic moments under pressure", "method": {"name": "r²SCAN, from cells of slightly less and more volume with the shape and atoms relaxed, at 0 K", "program": "dft", "known_error": "In our tests of r²SCAN on three strongly magnetic metals, the net moment's fall with pressure was within 12% of the measured one in two of them, but three times too small in YFe₂, and in 29 crystals whose d ln m/d ln V was 1 or more, another meta-GGA found no magnetic order in half, and typically differed by a factor of two in the rest."}, "caution": "The crystal's structure or ground state is in some doubt; see the notes after the results.", "values": {"log_moment_slope_with_log_volume": 1.95, "hydrostatic_bulk_modulus_GPa": 63.8}, "structure": {"cell": {"a": 3.271, "c": 17.896}, "sites": [["Sc", "1a", 0, 0, 0], ["Mg", "1d", 0.5, 0.5, 0.5], ["Mg", "2h", 0.5, 0.5, 0.1256], ["Mg", "2h", 0.5, 0.5, 0.3126], ["Ag", "2g", 0, 0, 0.2189], ["Ag", "2g", 0, 0, 0.4064]], "relaxed_in": "r²SCAN", "starting_structure": "a calculated one from the Alexandria database"}, "ground_state": {"method": "r²SCAN", "program": "dft", "energy_above_hull_meV_per_atom": 35, "magnetic_order": "ferromagnetic"}, "notes_on_the_results": {"notes": ["With 2% less and more volume (steps of 0.02 in ln V), and the shape and atoms relaxed, in the same magnetic order, the pressure changes by +1.33 and −1.22 GPa, which is a bulk modulus of 63.8 GPa. Each 1% of volume changes a by 0.31% and c by 0.39%.", "The integral of the spin density's size, which is 0.06 μB per atom, changes by −3.94% when squeezed and by +3.84% when stretched, so d ln m/d ln V is 1.95. The net moment changes by −0.023 and +0.023 μB per formula unit.", "The remaining notes are on the crystal's structure and ground state.", "DFT often gives a metal weak moments that the real one lacks, so this one's may not be real."]}, "run_times": {"this_property": ["r²SCAN relaxation in a fixed cell, 7 runs (10 atoms, 484 k-points, spin-polarised): from 17 s (1 step) to 28 s (3 steps) on 16 vCPUs, summing to 2.8 min."]}}